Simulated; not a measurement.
{"reaction": "SnMe3(GeH3) → SnMe3 + GeH3", "what": "Loss of GeH3 from (germyl)trimethyltin as a radical, in the gas", "ligands": {"Me": "methyl", "GeH3": "germyl"}, "about": "Each species is calculated as one uncharged molecule in vacuum, in its lowest form found, whatever its form in a real solid, liquid or vapour. Molecules are chosen to fill series, and some have never been made.", "series": ["Loss of GeH3 from MMe3(GeH3) as a radical, in the gas", "Loss of X from SnMe3X as a radical, in the gas"], "method": {"program": "The DFT code, in Gaussian basis sets, with all electrons and scalar relativity (X2C).", "structures": "Shapes, conformers and spins were searched with the learned potential OrbMol-v2. The lowest few of each spin were then relaxed in PBE0-D3(BJ), which also gave the harmonic vibrations. That used x2c-TZVPPall on C and H, and the energies' basis on other atoms.", "energies": "Single points on those structures, each with a search for lower electronic states, in x2c-TZVPPall (quadruple zeta from K on) with added diffuse functions, and with no counterpoise correction. Open shells are unrestricted, and so is a singlet where that lowers it. Each species has the spin that is lowest in ωB97M-V, which is the main method. ωB97M(2) is a double hybrid.", "CCSD(T)": "On restricted Hartree–Fock orbitals, in x2c-TZVPPall, plus MP2's change on going to x2c-QZVPPall with added diffuse functions. Hf to Hg instead have cc-pwCVTZ-PP and cc-pwCVQZ-PP, with core potentials. The valence is correlated, with any shells just under it, and the rest is frozen. It isn't extrapolated to a complete basis.", "thermal_terms": "An ideal gas at 1 bar, of rigid rotors with PBE0-D3(BJ)'s unscaled harmonic vibrations. The entropy of modes under about 100 cm⁻¹ is damped by Grimme's formula. Only one conformer counts, so entropies and free energies of floppy molecules are rough. All the methods share these terms, and the spin–orbit shift.", "charges_and_bond_orders": "Intrinsic charges and spin populations come from the DFT code's own form of intrinsic atomic orbitals, and bond orders are Wiberg–Mayer indices in similar orbitals.", "spin_orbit_coupling": "Its shift is that of self-consistent two-component PBE0, in a triple-zeta basis with spin–orbit core potentials on heavy atoms. A light degenerate radical has its first-order lowering instead, and a free F, Cl or Br atom has its hydride's shift plus that lowering (an atom's from the DFT code's built-in PBE atom)."}, "check_against_measurements": "On 36 measured main-group bond enthalpies (nearly all to H, halogens or alkyls, and none of them to Ga or In), ωB97M-V is off by a mean of 10 kJ/mol (3.1%), and passes the marks that were set beforehand. Its changes between like molecules are 18% off, and 40 of the 40 clear ones have the right sign. The other methods' mean errors are PBE0-D3(BJ) 4.7% on 39, r²SCAN-D4 5.4% on 39, ωB97M(2) 3.3%, CCSD(T) 3.3% on 38. Cases that the two ωB97M functionals were probably fitted to don't count for those.", "check_of_the_search": "Of 139 random reactions that were searched again, with 2.5 times the effort and other random starts, 0 of 263 species and 2 of 32 saddles came out over 4 kJ/mol lower. The largest fall in a barrier was 41 kJ/mol (13%). The reaction enthalpies moved by a mean of 0.1 kJ/mol (0.04%). That leaves out 1 whose repeat hadn't ended.", "products_less_reactants": {"enthalpy_at_298_K_kJ_per_mol": {"ωB97M-V": 265.8, "PBE0-D3(BJ)": 267.2, "r²SCAN-D4": 254.9, "ωB97M(2)": 275.7, "CCSD(T)": 276.0}, "agreement": "The 5 values agree on its sign. They span 21 kJ/mol, or 8% of ωB97M-V's.", "its_parts_kJ_per_mol": {"ωB97M-V electronic energy": 275.4, "spin–orbit shift": -0.2, "PBE0-D3(BJ) zero-point energy": -10.8, "heating to 298 K": 1.4}, "PBE0-D3(BJ)_entropy_at_298_K_J_per_mol_K": 161, "ωB97M-V_Gibbs_energy_at_1_bar_kJ_per_mol": {"298 K": 218, "500 K": 184, "700 K": 151}, "D3(BJ)_dispersion's_part_of_PBE0's_value_kJ_per_mol": 9.0}, "the_broken_bond_in_PBE0-D3(BJ)": {"ligand": "GeH3", "distances_Å": {"Sn–Ge": 2.602}, "bond_order": 0.93, "relaxed_force_constant_N_per_m": 130, "ligand's_intrinsic_charge_e": -0.13, "ligand's_Bader_charge_e": -0.18, "electronic_energy_to_part_the_unrelaxed_fragments_kJ_per_mol": 280, "their_relaxation_afterwards_kJ_per_mol": {"the rest": -1, "the ligand": -3}}, "ceilings_on_the_rate": {"method": "A rough ceiling, as no path was searched: the equilibrium constant, times the rate at which the two products would rejoin if every collision of hard spheres 5 Å across did so, and at most kT/h. A barrier to rejoining, a change of spin or the need to line up makes the real rate lower, perhaps by powers of ten. It's the forward rate alone, in the high-pressure limit, so a small molecule at a reactor's pressure can be far slower, and a surface far faster. The rates aren't checked against measurements, and an error of 10 kJ/mol changes one 8-fold at 300 °C. The methods share their entropies, whose error can be tenfold too, and isn't in the spread.", "200 °C": {"log10_of_the_rate_per_s": {"ωB97M-V": -11.1, "PBE0-D3(BJ)": -11.2, "r²SCAN-D4": -9.9, "ωB97M(2)": -12.2, "CCSD(T)": -12.2}, "spread_across_methods_in_powers_of_ten": 2.3, "in_ωB97M-V": {"set_by": "the products' parting", "ΔH_kJ_per_mol": 264, "log10_of_the_prefactor_of_exp(−ΔH/RT)_per_s": 18.1}}, "300 °C": {"log10_of_the_rate_per_s": {"ωB97M-V": -6.0, "PBE0-D3(BJ)": -6.1, "r²SCAN-D4": -5.0, "ωB97M(2)": -6.9, "CCSD(T)": -6.9}, "spread_across_methods_in_powers_of_ten": 1.9, "in_ωB97M-V": {"set_by": "the products' parting", "ΔH_kJ_per_mol": 263, "log10_of_the_prefactor_of_exp(−ΔH/RT)_per_s": 18.0}}, "400 °C": {"log10_of_the_rate_per_s": {"ωB97M-V": -2.4, "PBE0-D3(BJ)": -2.5, "r²SCAN-D4": -1.5, "ωB97M(2)": -3.2, "CCSD(T)": -3.2}, "spread_across_methods_in_powers_of_ten": 1.6, "in_ωB97M-V": {"set_by": "the products' parting", "ΔH_kJ_per_mol": 262, "log10_of_the_prefactor_of_exp(−ΔH/RT)_per_s": 17.9}}}, "species": [{"species": "SnMe3(GeH3)", "name": "(germyl)trimethyltin", "formula": "C3H12GeSn", "spin": "singlet", "starts_relaxed": {"by the learned potential": 16, "by DFT, until clearly higher": 2}, "in_PBE0-D3(BJ)": {"bonds_to_the_centre": [{"ligand": "Me", "count": 3, "distances_Å": {"Sn–C": 2.15}, "bond_order": 0.89, "relaxed_force_constant_N_per_m": 209, "ligand's_intrinsic_charge_e": -0.28}, {"ligand": "GeH3", "count": 1, "distances_Å": {"Sn–Ge": 2.602}, "bond_order": 0.93, "relaxed_force_constant_N_per_m": 130, "ligand's_intrinsic_charge_e": -0.13}], "angles_degrees": {"C–Sn–C": [109], "C–Sn–Ge": [110]}, "centre's_charge_e": {"intrinsic": 0.96, "Bader": 1.33}, "dipole_moment_D": 1.14, "highest_filled_level_eV": -7.24, "orbital_gap_eV": 6.78, "zero_point_energy_kJ_per_mol": 343.6, "entropy_at_298_K_J_per_mol_K": 442, "strongest_harmonic_infrared_bands_[cm⁻¹,km/mol]": [[765, 376], [788, 56], [892, 67], [2114, 122], [2126, 260]], "atoms_Å": "Sn 0.000 0.000 0.000; C 2.071 -0.162 -0.555; H 2.659 -0.538 0.282; H 2.452 0.819 -0.839; H 2.186 -0.842 -1.398; C -0.175 1.356 1.659; H 0.386 0.981 2.515; H -1.220 1.471 1.947; H 0.222 2.332 1.378; C -1.110 0.786 -1.665; H -2.163 0.891 -1.402; H -1.028 0.120 -2.523; H -0.716 1.765 -1.939; Ge -0.930 -2.339 0.659; H -0.170 -2.935 1.849; H -2.409 -2.269 1.053; H -0.815 -3.338 -0.498"}}, {"species": "SnMe3", "name": "trimethyltin", "formula": "C3H9Sn", "spin": "doublet", "⟨S²⟩_in_ωB97M-V": 0.752, "starts_relaxed": {"by the learned potential": 16, "by DFT, until clearly higher": 1}, "in_PBE0-D3(BJ)": {"bonds_to_the_centre": [{"ligand": "Me", "count": 3, "distances_Å": {"Sn–C": 2.164}, "bond_order": 0.91, "relaxed_force_constant_N_per_m": 194, "ligand's_intrinsic_charge_e": -0.28}], "angles_degrees": {"C–Sn–C": [108]}, "centre's_charge_e": {"intrinsic": 0.84, "Bader": 1.14}, "centre's_intrinsic_spin_population": 0.81, "dipole_moment_D": 0.38, "highest_filled_level_eV": -5.3, "orbital_gap_eV": 2.93, "zero_point_energy_kJ_per_mol": 280.2, "entropy_at_298_K_J_per_mol_K": 373, "strongest_harmonic_infrared_bands_[cm⁻¹,km/mol]": [[513, 70], [776, 134], [3052, 39], [3145, 23], [3166, 16]], "atoms_Å": "Sn 0.000 0.000 0.000; C 1.465 -0.328 1.559; H 2.473 -0.183 1.174; H 1.284 0.391 2.361; H 1.377 -1.337 1.961; C -1.965 -0.223 0.880; H -2.063 0.494 1.698; H -2.096 -1.230 1.273; H -2.740 -0.026 0.140; C 0.196 2.050 -0.667; H -0.552 2.279 -1.426; H 0.046 2.709 0.191; H 1.188 2.225 -1.080"}}, {"species": "GeH3", "name": "germyl radical", "formula": "H3Ge", "smiles": "[GeH3]", "spin": "doublet", "⟨S²⟩_in_ωB97M-V": 0.751}], "run_times": ["search over shapes, conformers and spins, with the learned potential OrbMol-v2, 3 runs (4 to 17 atoms): 14 to 69 s each on 4 vCPUs (AMD EPYC).", "PBE0-D3(BJ) relaxations and vibrations, in the DFT code (17 atoms): 275 s on 8 vCPUs (AMD EPYC).", "single points in four functionals, with PBE0's charges and bond orders, in the DFT code (17 atoms): 110 s on 8 vCPUs (AMD EPYC).", "PBE0-D3(BJ) relaxations and vibrations, in the DFT code, 2 runs (4 to 13 atoms): 54 to 248 s each on 4 vCPUs (AMD EPYC).", "single points in four functionals, with PBE0's charges and bond orders, in the DFT code, 2 runs (4 to 13 atoms): 15 to 102 s each on 4 vCPUs (AMD EPYC).", "PBE0 single points without and with spin–orbit coupling, in the DFT code, 3 runs (4 to 17 atoms): 8 to 35 s each on 4 vCPUs (AMD EPYC).", "CCSD(T) in a triple-zeta basis, and MP2 in a quadruple-zeta one, in the DFT code, 2 runs (13 to 17 atoms): 183 to 231 s each on 16 vCPUs (AMD EPYC, Intel Xeon).", "CCSD(T) in a triple-zeta basis, and MP2 in a quadruple-zeta one, in the DFT code (4 atoms): 16 s on 4 vCPUs (AMD EPYC).", "PBE0-D3(BJ) single points of the two unrelaxed fragments, in the DFT code (13 atoms): 8 s on 4 vCPUs (AMD EPYC)."]}